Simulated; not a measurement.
{"material": "amorphous Zn₇₀Ga₁₆Sn₁₄ oxide", "family": "amorphous oxide semiconductors", "design": {"base": "Zn", "second": "Sn", "second_percent": 14, "third": "Ga", "third_percent": 16, "fourth": null, "fourth_percent": 0}, "nominal_atomic_percent": {"Ga": 7.21, "O": 54.95, "Sn": 6.31, "Zn": 31.53}, "method": "The learned potential PET-MAD-S 1.6 cooled 6 melts of about 101 atoms (starting temperature 2400 to 2700 K) at 54 to 160 K/ps, with its pressure corrected to DFT's, to 45% of their starting temperature, and then to 300 K in a few ps. r²SCAN+rVV10 then relaxed each glass's atoms and volume at 0 K. Springs kept the hot anions from pairing. So fast a quench leaves more disorder than a real glass has, and the composition may really crystallise or unmix. VASP then calculated the cells in r²SCAN+rVV10 at one k-point, without spin. A cell counts as relaxed if no force is over 0.15 eV/Å. A learned potential proposes how the ions follow a strain or a field, and directions in which it slides are pinned. That can leave one cell's modulus a fifth too high. The moduli are Voigt's averages, an upper bound. Neighbours are counted within 1.32 times the cation's usual distance to its three nearest anions, and their means are over the cations. The mean bond length averages each kind of bond's median. The formation energy is from the elements' crystals and molecules, whose runs had their own cutoff and k-meshes, with no correction. The electrons' responses are plain r²SCAN's. ε∞ is from our DFT code, by perturbation theory on a 3×3×3 mesh, with the cells as VASP had relaxed them. The ions' part of κ is VASP's, with Born charges from a finite field at one k-point. The spectrum is VASP's, of independent electrons on a 3×3×3 mesh, with the empty bands raised by HSE06's shift. Tauc's line is fitted where α is 30,000 to 200,000 per cm, and no gap is given where it ends well below the cells' lowest transitions. The index is at 633 nm, from our DFT code's ε∞, with that spectrum's dispersion.", "check_against_measurements": {"summary": "Against measurements on dense films and bulk glasses of oxides and oxynitrides, this method's mean error, and its root-mean-square error in a change, were: density 1% low and 5% (45 cases); Young's modulus 18% low and 21% (29 cases); index 1% high and 3% (34 cases); dielectric constant κ 3% low and 37% (76 cases); Tauc gap 13% low and 23% (31 cases, and 1 with no value). Over amorphous materials of all sorts, they were 1% high and 2% for 50 bond lengths, and 1% high and 13% for 53 coordination numbers. No formation energy or thermal conductivity was compared. Those cases had ε∞ from VASP's finite field at one k-point, so the index and κ with our DFT code's ε∞ haven't been compared with measurements.", "properties": {"density": {"bar": "met", "least_change_taken_as_resolved": "12%"}, "Young's modulus": {"bar": "missed, with an error in a change of 21% (23% among films), against a bar of 11% and 64% for predicting no change", "least_change_taken_as_resolved": "26%"}, "refractive index": {"bar": "missed, with an error in a change of 4.1% among films, against a bar of 3.5% and 19% for predicting no change", "least_change_taken_as_resolved": "7%"}, "dielectric constant κ": {"bar": "missed, with an error in a change of 37% (45% among films), against a bar of 15% and 90% for predicting no change", "least_change_taken_as_resolved": "57%"}, "mean bond length": {"bar": "missed, with an error in a change of 2.7% among films, against a bar of 2% and 22% for predicting no change", "least_change_taken_as_resolved": "4%"}, "mean coordination number": {"bar": "missed, with an error in a change of 13% (15% among films), against a bar of 10% and 69% for predicting no change", "least_change_taken_as_resolved": "17%"}}}, "density_g_per_cm3": {"mean": 5.776, "standard_error": 0.067, "cells": 6}, "youngs_modulus_gpa": {"mean": 106.046, "standard_error": 3.415, "cells": 6}, "refractive_index": {"mean": 2.082, "standard_error": 0.009, "cells": 4}, "static_dielectric_constant": {"mean": 13.678, "standard_error": 0.744, "cells": 4}, "mean_coordination": {"mean": 4.527, "standard_error": 0.038, "cells": 6}, "mean_bond_length_angstrom": {"mean": 1.99, "standard_error": 0.004, "cells": 6}, "formation_energy_ev_per_atom": {"mean": -1.683, "standard_error": 0.005, "cells": 6}, "reuss_lower_bound_on_youngs_modulus_gpa": 95.429, "neighbours": {"Ga": {"O": {"number": 4.386, "median_distance_angstrom": 1.88}}, "O": {"Ga": {"number": 0.58, "median_distance_angstrom": 1.88}, "Sn": {"number": 0.664, "median_distance_angstrom": 2.068}, "Zn": {"number": 2.468, "median_distance_angstrom": 1.994}}, "Sn": {"O": {"number": 5.816, "median_distance_angstrom": 2.068}}, "Zn": {"O": {"number": 4.304, "median_distance_angstrom": 1.994}}}, "notes_on_the_results": {"remarks": ["1 of the 6 melts showed Bragg peaks at first, and ended amorphous only when cooled again, faster.", "HSE06's highest filled and lowest empty levels at Γ, which may be a defect's, lie 2.62, 2.57, 2.60, 2.51 eV apart in the cells. It puts the six levels on each side of the gap 1.26 eV further apart, on average, than r²SCAN does.", "No Tauc gap is given, since the fitted line ends below the cells' lowest transitions.", "The cells' own indices are 2.082, 2.076, 2.064, 2.107, and those cells' mean density is 5.752 g/cm³."]}, "run_times": ["r²SCAN response to a field in our DFT code, 4 runs (98 to 102 atoms): 27 to 31 s each on one H100."]}